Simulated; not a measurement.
{"formula": "AgIn3", "space_group": "Pm-3m", "property": "optical response and colour of a metal", "method": {"name": "r²SCAN", "program": "dft", "known_error": "In our tests on 21 metals, its reflectance near 633 nm missed the measured one by 4 percentage points in the median, but by 19 to 28 in copper, TiN and AuAl₂, and in an earlier test by 38 in VN."}, "notes": ["The spectrum is that of independent particles, without local fields or spin–orbit coupling. The free electrons' damping isn't calculated, but taken as 0.1 eV. The transitions between bands are smeared by 0.1 eV, and their lifetimes, which would smooth peaks and dips, are left out.", "A reflectance is a flat surface's at normal incidence, and the colour is that of its mirror reflection in daylight. They and ε are means over polarisations. The film is free-standing and has that mean ε, and the sunlight is AM1.5G. The sphere is far smaller than the wavelength, and a value for a range is a mean over photon energy.", "r²SCAN puts the filled d bands of Ag too high, so any transitions from them begin too low, in a true metal by some tenths of an eV.", "The lowest plasmon is taken as the first energy at which ε₁ rises through zero with an ε₂ under 2, or under 5 if that zero is sharp. The strongest peak of energy loss can lie far higher. Over 8 eV ε₁ often grazes zero, so the plasmon can be many eV wide, and another zero could have counted. Its energy hasn't been tested against measurement."], "values": {"unscreened_plasma_energy_of_free_electrons_eV": 6.75, "lowest_plasmon_eV": 10.43, "interband_onset_eV": null, "reflectance_percent": {"450 nm": 81, "550 nm": 85, "633 nm": 83, "650 nm": 82}, "permittivity_at_633_nm": {"ε1": -33, "ε2": 22}, "interband_ε2": {"0.5 eV": 89, "0.75 eV": 31, "1 eV": 28, "1.25 eV": 58, "1.5 eV": 46, "2 eV": 19, "3 eV": 5.9, "5 eV": 2.2}, "plasmonic_quality_−ε1/ε2_at_633_nm": 1.5, "colour_CIELAB": {"L*": 94, "a*": -1, "b*": 2, "C*": 2}, "sunlight_absorbed_by_an_opaque_piece_percent": 19, "daylight_through_a_10_nm_film_percent": 18, "absorption_of_a_small_sphere_in_water_um2_per_um3": {"400 to 700 nm": 8.3, "700 to 1350 nm": 2.3}, "mean_interband_ε2_from_800_to_2500_nm": 44}, "structure": {"cell": {"a": 6.718}, "sites": [["Ag", "3c", 0, 0.5, 0.5], ["In", "1a", 0, 0, 0], ["In", "8g", 0.2587, 0.2587, 0.2587]], "relaxed_in": "r²SCAN", "starting_structure": "a guess, made by putting other elements into another crystal's structure, and relaxing or resizing it with learned potentials"}, "ground_state": {"method": "r²SCAN", "program": "dft", "energy_above_hull_meV_per_atom": 7, "magnetic_order": "none"}, "notes_on_the_results": {"notes": ["With the transitions between bands, the lowest plasmon lies at 10.43 eV, where the mean ε₁ rises through zero and ε₂, with the free electrons' part, is 0.64.", "Up to 8 eV, the mean ε₂ of the transitions between bands has a local peak of 64 at 1.3 eV. It is already over 1 at 0.3 eV, the lowest energy that is looked at, so no onset is given. A clear window, in which it stays under 1 just above the plasmon, is looked for only where the plasmon lies under 5 eV.", "The absorption of a small sphere of it in water has no strong, clear peak between 0.5 and 5 eV, but rises to 224 μm² per μm³ by 5 eV. The sphere's plasmon needs ε₁ near −3.5 and a small ε₂."]}, "run_times": {"this_property": ["r²SCAN single point with independent-particle optics (12 atoms, 256 k-points, 174 bands, k·p interpolation between the k-points): 90 s on 4 vCPUs (AMD EPYC)."]}}